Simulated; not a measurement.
{"formula": "Ca3Au4In2", "space_group": "C2/m", "property": "Mössbauer parameters", "of": {"nucleus": "197Au"}, "method": {"name": "r²SCAN", "program": "dft", "known_error": "Those of linear gold(I) were 11 to 38% too small, and those of square-planar gold(III) up to 1.9 mm/s off, most of all where the measured one is near zero."}, "notes": ["Spin–orbit coupling is left out, which can move the gradients at and beside Au and In. In our tests it moved some heavy elements' by next to nothing, and Bi's in Bi₂Se₃ by over half.", "The line was fitted to shifts from −1.47 to +2.45 mm/s, so one outside that range may be further off."], "structure": {"cell": {"a": 11.442, "b": 4.622, "c": 9.031, "beta": 116.25}, "sites": [["Ca", "2a", 0, 0, 0], ["Ca", "4i", 0.3622, 0, 0.3044], ["Au", "4i", 0.0764, 0, 0.4135], ["Au", "4i", 0.2779, 0, 0.9324], ["In", "4i", 0.3418, 0, 0.6729]], "relaxed_in": "r²SCAN", "starting_structure": "a calculated one from the Alexandria database"}, "values": {"sites": {"Au1": {"isomer_shift_mm_per_s": null, "quadrupole_splitting_mm_per_s": 2.04, "Vzz_1e21_V_per_m2": 19.1, "asymmetry": 0.17, "Vzz_axis": "towards a neighbouring In"}, "Au2": {"isomer_shift_mm_per_s": null, "quadrupole_splitting_mm_per_s": 3.51, "Vzz_1e21_V_per_m2": 32.4, "asymmetry": 0.36, "Vzz_axis": "at 82° to its shortest bond (to In)"}}}, "ground_state": {"method": "r²SCAN", "program": "dft", "energy_above_hull_meV_per_atom": 23, "magnetic_order": "none"}, "notes_on_the_results": {"notes": ["The parameters are for atoms at rest. Velocities are for the γ ray of 77.3 keV. The splitting has the sign of eQVzz, for the ground level's tabulated quadrupole moment Q of +547 mb (Stone, IAEA, INDC(NDS)-0833, 2021). A site's number counts its element's sites in the structure's order.", "At Au1 the isomer shift comes out as +4.34 mm/s.", "At Au2 the isomer shift comes out as +5.11 mm/s.", "By Löwdin's projections in the DFT code, Au1's d orbitals hold 9.66 electrons, and dxy + dx²−y² − (dxz + dyz)/2 − dz² is −0.02, with z along the axis of Vzz; Au2's d orbitals hold 9.70 electrons, and dxy + dx²−y² − (dxz + dyz)/2 − dz² is −0.04, with z along the axis of Vzz. These counts move charge from anions to cations, so they compare only between sites with like neighbours, and to about 0.03 electron. A positive imbalance makes Vzz more positive, but uneven p orbitals, which aren't counted, often outweigh it.", "The isomer shift is against a source in Pt, from the density at the nucleus by a straight line that is fitted to the measured shifts of 12 sites. It misses those by nearly a fifth of their range, so the shift isn't given as a value."]}, "run_times": {"this_property": ["r²SCAN single point with electric field gradients (9 atoms, 1,944 k-points): 48 s on 16 vCPUs (Intel Xeon).", "r²SCAN single point with electric field gradients on a coarser k-mesh as a check (9 atoms, 945 k-points): 2.5 min on 4 vCPUs (Intel Xeon).", "r²SCAN single point (9 atoms, 432 k-points): 15 s on 16 vCPUs (AMD EPYC).", "Together these used 27 vCPU-minutes."]}}